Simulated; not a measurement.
{"formula": "NiNbO4", "space_group": "P2/c", "property": "magnetic ground state among collinear orders", "method": {"name": "r²SCAN+U (U = 2.4 eV on Ni)", "program": "dft", "known_error": "On oxides and halides with a U in our tests, it told rightly whether a magnet has a net moment or is an antiferromagnet in 158 of 184, missed measured ordered moments by 0.3 μB on average, and gave an order to 10 of 11 that really have none. Its competing phases and elements may have used one too. Put on one zero, their energies agreed within 0.13 meV per atom in nine of ten, but about one magnetic run in fifty ended in another state."}, "notes": ["The moments are spins alone, and a site's is that within a sphere whose radius is about 0.4 of its atom's shortest bond.", "A label such as O2 counts that element's sites, in the structure's order.", "In our tests on oxides, the gap in r²SCAN with a U missed measured ones by 0.5 eV on average, and was about as often too wide as too narrow."], "caution": "Some of these results are doubtful; see the notes after them.", "values": {"magnetic_order": "ferromagnetic", "kind_of_order_is_decided_in_this_method": true, "net_moment_μB_per_formula_unit": 1.0, "magnetisation_T": 0.19, "site_moments_μB": {"Ni": 1.07, "O2": -0.06}, "list_of_orders": [{"order": "parallel spins", "energy_meV_per_magnetic_atom": 0}, {"order": "spins opposed in none of the Ni–Ni pairs at 3.01 Å, all at 4.54 Å and all at 4.57 Å", "energy_meV_per_magnetic_atom": 3.2}, {"order": "spins opposed in none of the Ni–Ni pairs at 3.01 Å, none at 4.54 Å and all at 4.57 Å", "energy_meV_per_magnetic_atom": 12.4}, {"order": "spins opposed in none of the Ni–Ni pairs at 3.01 Å, all at 4.54 Å and none at 4.57 Å", "energy_meV_per_magnetic_atom": 12.8}, {"order": "spins opposed in all of the Ni–Ni pairs at 3.01 Å, all at 4.54 Å and all at 4.57 Å", "energy_meV_per_magnetic_atom": 15.7}]}, "structure": {"cell": {"a": 4.539, "b": 5.45, "c": 5.043, "beta": 94.22}, "sites": [["Ni", "2e", 0, 0.1501, 0.25], ["Nb", "2f", 0.5, 0.6889, 0.25], ["O", "4g", 0.231, 0.1024, 0.9116], ["O", "4g", 0.2686, 0.3867, 0.4145]], "relaxed_in": "r²SCAN+U (U = 2.4 eV on Ni)", "starting_structure": "a calculated one from the Alexandria database"}, "ground_state": {"method": "r²SCAN+U", "program": "dft", "energy_above_hull_meV_per_atom": 109}, "notes_on_the_results": {"notes": ["By their coarse meshes of k-points, the list's energies can be several meV off.", "This is the lowest state found from 14 collinear starts. The list's distances and energies, per Ni, are from rougher runs with fewer k-points, on the structure relaxed from parallel spins. With the two compared states relaxed and with the full k-points, the best other state lies 3.1 meV per Ni higher. The list leaves out further states, from +14.4 up.", "The electrons with a U may settle in several states, and this is the lowest that a search found in this cell."]}}